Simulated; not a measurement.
{"formula": "BaSi7P10", "space_group": "P1", "property": "point defect", "of": {"defect": "Al on Si's site", "site": ["Si", "1a", 0.4861, 0.6427, 0.5236]}, "method": {"name": "r²SCAN supercell at one k-point, searched from several starting structures in PBEsol, corrected for its size, and set against HSE06's band edges", "program": "VASP 6.6.1, with our DFT code for the band edges and the permittivity, and pydefect 0.10.1 for the correction", "known_error": "Twenty-four acceptors' levels were 0.26 eV from measured ones on average, and mostly too deep; formation energies were 0.5 eV off for Schottky and Frenkel pairs, nearly all in halides, and a like calculation of neutral oxygen vacancies was 0.8 eV off."}, "notes": ["This Al has no valence electron left to give once the defect's charge is −1, so at +1 the further holes are on the host's atoms. Only the nearest neighbours are listed, so longer bonds may be left out."], "caution": "Some of these results are doubtful; see the notes after them.", "structure": {"cell": {"a": 6.218, "b": 8.157, "c": 8.203, "alpha": 106.8, "beta": 98.75, "gamma": 105.32}, "sites": [["Ba", "1a", -0.002, 0.0011, 0.0004], ["Si", "1a", 0.0407, 0.825, 0.4482], ["Si", "1a", 0.2354, 0.586, 0.0878], ["Si", "1a", 0.4145, 0.2986, 0.7394], ["Si", "1a", 0.4861, 0.6427, 0.5236], ["Si", "1a", 0.5692, 0.0114, 0.3634], ["Si", "1a", 0.6651, 0.3833, 0.1722], ["Si", "1a", 0.9463, 0.4645, 0.6196], ["P", "1a", 0.1008, 0.3566, 0.8182], ["P", "1a", 0.2087, 0.7265, 0.6459], ["P", "1a", 0.2784, 0.092, 0.4575], ["P", "1a", 0.3527, 0.4327, 0.2535], ["P", "1a", 0.4493, 0.8453, 0.0837], ["P", "1a", 0.5436, 0.1678, 0.9136], ["P", "1a", 0.6659, 0.554, 0.7262], ["P", "1a", 0.7554, 0.9069, 0.5576], ["P", "1a", 0.8352, 0.255, 0.3486], ["P", "1a", 0.9178, 0.6393, 0.1659]], "relaxed_in": "r²SCAN", "starting_structure": "a calculated one from the Open Quantum Materials Database"}, "values": {"host_band_gap_eV": 1.38, "stable_charges": [-1], "further_charges_may_be_stable": true, "transition_levels": [], "formation_energy_with_fermi_level_at_valence_band_top_eV": {"-1": 1.23}, "formation_energy_with_fermi_level_in_mid_gap_eV": 0.54, "growth_for_these_energies": {"favours_the_defect": "most", "chemical_potentials_from_elements_at_0_K_eV": {"Al": -1.34, "Si": -0.33}, "in_equilibrium_with": ["solid AlP from the Materials Project", "solid BaP₃ from the Materials Project"]}}, "ground_state": {"method": "r²SCAN", "program": "our DFT code", "energy_above_hull_meV_per_atom": 0, "magnetic_order": "none"}, "notes_on_the_results": {"notes": ["Charges from +3 to −1 were calculated, in a supercell of 54 atoms whose images lie 9.6 Å apart. There, at one mean-value k-point, away from Γ, VASP relaxed 18 defect structures with PBEsol, and then, with r²SCAN, the best at each charge that the defect held. A relaxation stops, often at its first step in the second functional, once it is predicted to gain under 4 meV more in the first or 8 meV in the second, and that gain is counted. One that runs out of steps may have up to 50 meV left. The size correction (after Kumagai and Oba) uses a static permittivity of 13.2 to 14.4 by axis. Of three sites it is on the one that is lowest at a charge of −1, by 0.13 and 0.24 eV in PBEsol. Its other charges were started only there, and on another site its levels may differ. Of the seven sites that Si has, only three were calculated.", "Aligned by the mean electrostatic potential, HSE06's valence-band top lies 0.29 eV below r²SCAN's, and its conduction-band bottom 0.09 eV above r²SCAN's, whose gap is 1.00 eV with the supercell's settings. Unless it is said below, a deep level stays put while those edges move, so its depth changes by that edge's shift.", "At a charge of −1, it has 4 P at 2.33 to 2.37 Å, where Si had 4 P at 2.24 to 2.28 Å. At a charge of +1, it has 4 P at 2.33 to 2.39 Å, where Si had 4 P at 2.24 to 2.28 Å, and one P atom has moved 1.0 Å off its site, and two P have formed a bond of 2.37 Å.", "The following capture's numbers are only for information, and aren't settled, since the energy of one of its two charges isn't. At a charge of 0 the defect can capture an electron from the conduction-band bottom, which frees 1.14 eV. The atoms then move, by 3.2 amu^½ Å in mass-weighted distance, and give 0.28 eV to phonons, so the emission peaks at 0.86 eV. Of that relaxation, 0.04 eV is the correction for the cell's size, mostly for the ions' polarisation beyond it. The motion and its forces are only those within the cell. By the forces that set off that motion, the phonons' mean energy is 33 meV, and so the Huang–Rhys factor is 8.5. That makes the band 0.23 eV wide at half its height in the cold, and 0.30 eV at 300 K. The two states' parabolas cross 0.67 eV up, which is the classical barrier to capture without light. Any error in HSE06's gap passes into these energies. This capture is at the level (0/−1), 0.24 eV above the valence-band top and 1.14 eV below the conduction-band bottom. That isn't among the levels above, since the state at a charge of 0 misses being stable by 0.04 eV where it comes nearest. In that state the hole traps itself. 44% of its orbital is on one P, with 14% on another P nearby. The first P's 2 bonds to Si, of 2.19 Å, lengthen by 0.04 Å, and its 2 bonds to Ba, of 3.48 to 3.54 Å, change by between −0.01 and +0.45 Å. The P moves 0.33 Å relative to those neighbours.", "At a charge of +1, but for the move of the valence-band top to HSE06's, holes are bound hardly more deeply than in the perfect crystal, if at all, and may lie on the host. So that charge isn't counted. Whether a charge more positive than −1 is stable isn't known, since that turns on an energy that this method can't give.", "These numbers aren't settled, and are only for information. With the Fermi level at the valence-band top, the formation energy came out at 0.68 eV at a charge of +1 and 0.99 eV at 0. Counted from the valence-band top, the runs put the level (+1/−1) at 0.27 eV.", "With the Fermi level less than 0.15 eV below the conduction-band bottom its energy is below zero, so it would form until it had pushed the Fermi level back.", "The remaining notes are on the crystal's structure and ground state.", "At its size, the gap in r²SCAN is typically 20 to 40% too narrow, by our tests, and can be under half the real one."]}, "run_times": {"this_property": ["Our DFT code, r²SCAN single point (18 atoms, 36 k-points): 16 s on 4 vCPUs (AMD EPYC).", "Our DFT code, HSE06 single point with band energies (18 atoms, 45 k-points, bands at 5 k-points): 11 min on 32 vCPUs (AMD EPYC).", "Our DFT code, r²SCAN single point with band energies (18 atoms, 60 k-points, bands at 4 k-points): 9 s on 16 vCPUs (AMD EPYC).", "Our DFT code, r²SCAN DFPT Γ-point phonons, permittivity and Born charges with their ground state (18 atoms, 80 k-points, further k-points of its own for the field's response): 3.5 min on 16 vCPUs (AMD EPYC).", "pydefect, finite-size charge corrections, 22 runs: 2 to 4 s each on 4 vCPUs, summing to 55 s.", "Its runs, timed or not, include those on the perfect crystal, and any on an element, but not those behind its hull of competing phases."]}}